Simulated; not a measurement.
{"formula": "Rb2UTe3", "space_group": "C2/m", "property": "refractive index and optical absorption", "method": {"name": "r²SCAN+rVV10 by independent particles, moved to HSE06's gap, without excitons, local fields, phonons or spin–orbit coupling", "program": "dft", "known_error": "We have no test on magnets, and in our tests on 54 other crystals with direct gaps over 1.2 eV, it missed the refractive index measured below the gap by 3% on average."}, "notes": ["Spin–orbit coupling, which is left out, splits a partly filled f shell, and may change the gap and this spectrum markedly.", "The onsets share the error of HSE06's gap. We have no test on such magnets, and in our tests on four magnetic dioxides of actinides HSE06 missed the measured gap by 0.3 eV on average.", "Coordinates of k are in the reciprocal axes of the conventional cell.", "The remaining notes are on the crystal's structure and ground state.", "A partly filled 5f shell has several states in r²SCAN, and a calculation can end in one that is up to 0.1 eV per atom above the lowest, with another gap and another ranking of the magnetic orders.", "The ground state's moments on uranium are the spins alone, without the orbital moments that spin–orbit coupling brings. The real moments on uranium, and their order, may be quite different, or they may vanish.", "With moments on an open 5f shell, the gap in r²SCAN+rVV10 was typically one to two thirds of HSE06's in our tests, both without spin–orbit coupling, which may narrow them.", "With spin–orbit coupling a gap in r²SCAN+rVV10 is usually too narrow, so it needn't be nearer the real one than the gap without.", "r²SCAN+rVV10 can choose the wrong magnetic order, or give one to a crystal that really has none."], "caution": "Some of these results are doubtful; see the notes after them.", "values": {"refractive_index_at_long_wavelengths": 2.34, "electronic_permittivity": 5.45, "refractive_index_at_589_nm": 2.56, "refractive_index_at_589_nm_by_polarisation": {"perpendicular to the ab plane": 2.43, "along b": 2.63, "along a": 2.63}, "birefringence_at_long_wavelengths": 0.152, "birefringence_at_589_nm": 0.198, "abbe_number": null, "onset_of_direct_absorption_at_1_per_μm_eV": 2.01, "onset_above_band_gap_eV": 0.04, "onset_of_direct_absorption_at_10_per_μm_eV": 2.79, "direct_absorption_at_589_nm_per_μm": 6.7, "efficiency_of_an_ideal_solar_cell_0.5_μm_thick_by_direct_absorption_percent": 18.2}, "structure": {"cell": {"a": 8.133, "b": 14.067, "c": 8.877, "beta": 107.94}, "sites": [["Rb", "2a", 0, 0, 0], ["Rb", "2d", 0, 0.5, 0.5], ["Rb", "4g", 0, 0.3491, 0], ["U", "4h", 0, 0.1683, 0.5], ["Te", "4i", 0.1943, 0, 0.7043], ["Te", "8j", 0.2396, 0.1882, 0.289]], "relaxed_in": "r²SCAN+rVV10", "starting_structure": "a calculated one from the Materials Project"}, "ground_state": {"method": "r²SCAN+rVV10", "program": "dft", "energy_above_hull_meV_per_atom": 6, "magnetic_order": "antiferromagnetic", "kind_of_order_is_decided_in_this_method": false}, "notes_on_the_results": {"notes": ["Every transition is moved up by 1.26 eV, which makes the least direct gap 2.01 eV, as in HSE06. The band gap in HSE06 is 1.96 eV, and without phonons nothing is absorbed between the two.", "The transition across r²SCAN+rVV10's least direct gap, at a point near k = (0.61, 0, −0.53), is weak: its Kane energy 2|p|²/m is 0.02 eV, as a mean over polarisations. The first transition at that point whose mean Kane energy is 1 eV or more lies 2.59 eV higher.", "The polarisations' onsets lie close together: their spread, from where one reaches 1 per μm to where all do, is 0.06 eV.", "Up to 9 eV, the mean ε₂, smoothed by 0.1 eV, has 6 peaks, of which the lowest in energy and the most prominent are 1.1 at 2.1 eV, 3.7 at 3.3 eV, 5.6 at 5.0 eV and 5.9 at 7.8 eV.", "Light of 589 nm lies above the direct gap, so the index there is the real part of a complex one, which we haven't tested and which can change fast with the wavelength. The mean index rises by 0.2074 from 656 to 486 nm, for an Abbe number of 7.5, which doesn't count, since the crystal absorbs at or near those wavelengths.", "Sunlight (AM1.5G) offers 15.4 mA/cm² above the band gap of 1.96 eV, of which a film 500 nm thick on a mirror, with no reflection at its front, absorbs 11.9. With only the radiative loss of a perfect absorber with that gap, a film's efficiency would be 18.2%. That is as uncertain as the absorption near the edge.", "The shift exceeds the gap that it corrects, so the strength of the absorption near the edge is uncertain. Where that absorption is strong, the index is uncertain too, even at long wavelengths. In a magnet one shift for all transitions is crude, and those within an ion's own shell, which colour many such crystals, are missing. With uranium, spin–orbit coupling could lower the edge by anything from almost nothing to about 1.2 eV, and no value from this spectrum is corrected for that. If p, d or f levels of uranium and Te form a band edge, spin–orbit coupling mixes them, which can brighten a weak or forbidden transition, though not one that parity forbids. r²SCAN+rVV10 misplaces the f levels of uranium, so the transitions from or to them are unreliable.", "The remaining notes are on the crystal's structure and ground state.", "The crystal lies 6 meV per atom above another structure of this formula, one from the Materials Project in space group C2/m, which starts out like this one and relaxes to a lower minimum.", "The lower structure of this formula is probably the crystal itself, calculated on other k-points, so the energy above the hull may be only their error."]}, "run_times": {"this_property": ["HSE06 single point with band energies, 2 runs (12 atoms, 18 k-points, bands at 7 k-points, spin-polarised): 9.2 to 9.3 min each on 16 vCPUs (Intel Xeon).", "PBEsol+U single point, 2 runs (12 atoms, 6 k-points, spin-polarised): 27 s to 1.7 min each on 4 vCPUs (Intel Xeon).", "PBEsol+U search for the lowest filling of the orbitals (12 atoms, 6 k-points, spin-polarised, light settings): 2.0 min on 4 vCPUs (Intel Xeon).", "r²SCAN+rVV10 single point with independent-particle optics, 2 runs (12 atoms, 100 k-points, spin-polarised): 3.8 min (1 k-point for the optics, 46 empty bands) and 22 min (105 empty bands, k·p interpolation between the k-points) on 16 vCPUs (Intel Xeon).", "Together these used 12 vCPU-hours."]}}